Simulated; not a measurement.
{"formula": "NbWIr6", "space_group": "P-6m2", "property": "electric field gradients and quadrupole couplings", "method": {"name": "r²SCAN", "program": "dft", "known_error": "These runs use's own PAW data, which differ from the ground state's."}, "notes": ["The gradients are for atoms at rest. Vzz is the tensor's principal value of largest size. A coupling is the size of eQVzz/h, for the isotope's tabulated quadrupole moment Q (Stone, IAEA, INDC(NDS)-0833, 2021). A site's number counts its element's sites in the structure's order.", "Spin–orbit coupling is left out, which can move the gradients at and beside W and Ir. In our tests it moved some heavy elements' by next to nothing, and Bi's in Bi₂Se₃ by over half.", "We haven't compared a gradient at W with measurement, so the known error doesn't cover it."], "caution": "Some of these results are doubtful; see the notes after them.", "structure": {"cell": {"a": 5.53, "c": 4.418}, "sites": [["Nb", "1a", 0, 0, 0], ["W", "1d", "1/3", "2/3", 0.5], ["Ir", "3j", 0.5, 0.5, 0], ["Ir", "3k", 0.8303, 0.1697, 0.5]], "relaxed_in": "r²SCAN", "starting_structure": "a calculated one from the Open Quantum Materials Database"}, "values": {"sites": {"Nb": {"Vzz_1e21_V_per_m2": -3.44, "asymmetry": 0.0, "isotope": "93Nb", "quadrupole_coupling_size_MHz": 26.6, "highest_NQR_line_MHz": 4.43}, "W": {"Vzz_1e21_V_per_m2": -5.98, "asymmetry": 0.0}, "Ir1": {"Vzz_1e21_V_per_m2": -8.25, "asymmetry": 0.24, "Vzz_axis": "along c", "isotope": "191Ir", "quadrupole_coupling_size_MHz": 163, "highest_NQR_line_MHz": 82.2}, "Ir2": {"Vzz_1e21_V_per_m2": -7.2, "asymmetry": 0.21, "Vzz_axis": "along c", "isotope": "191Ir", "quadrupole_coupling_size_MHz": 142, "highest_NQR_line_MHz": 71.5}}}, "ground_state": {"method": "r²SCAN", "program": "dft", "energy_above_hull_meV_per_atom": 0, "magnetic_order": "none"}, "notes_on_the_results": {"notes": ["By Löwdin's projections in the DFT code, Ir1's d orbitals hold 7.87 electrons, and dxy + dx²−y² − (dxz + dyz)/2 − dz² is +0.04, with z along the axis of Vzz; Ir2's d orbitals hold 7.87 electrons, and dxy + dx²−y² − (dxz + dyz)/2 − dz² is −0.01, with z along the axis of Vzz. These counts move charge from anions to cations, so they compare only between sites with like neighbours, and to about 0.03 electron. A positive imbalance makes Vzz more positive, but uneven p orbitals, which aren't counted, often outweigh it.", "The gradient at Ir1 and Ir2 is less sure than the known error says.", "At Nb and W, a coarser mesh of k-points may change the gradient by up to a quarter, or by 0.04 × 10²¹ V/m² where it is small."]}, "run_times": {"this_property": ["r²SCAN single point with electric field gradients (8 atoms, 4,275 k-points): 2.6 min on 4 vCPUs (Intel Xeon).", "r²SCAN single point with electric field gradients on a coarser k-mesh as a check (8 atoms, 2,160 k-points): 39 s on 4 vCPUs (Intel Xeon).", "r²SCAN single point (8 atoms, 891 k-points): 25 s on 4 vCPUs (AMD EPYC).", "Together these used 15 vCPU-minutes."]}}